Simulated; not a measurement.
{"formula": "Sr2HfTcO6", "space_group": "Fm-3m", "property": "magnetic ordering temperature, exchange couplings and magnons", "method": {"name": "r²SCAN linear response, with a classical Monte Carlo", "program": "The DFT code and UppASD 6.0.2", "known_error": "On insulators it came within a fifth of the measured ordering temperature for 10 of 16 in our first test, but within a quarter for only 3 of 11 in a second, where it gave 0.5 to 5 times the measured one."}, "notes": ["These values belong to the calculated collinear order, which may well not be the real one, and another order would have others.", "The spins are turned slightly, with all the electrons free to relax, and the energy is mapped on E = −Σ J e·e over pairs of unit vectors, so a positive J favours parallel spins.", "The response is on a k-mesh of 108 points, with 212 empty bands and a smearing of 0.05 eV.", "The model leaves out anisotropy, which can hold a collinear order against a small gain.", "The Curie–Weiss temperature is much rougher than an ordering temperature, and can have the wrong sign where couplings compete.", "A coupling's neighbours are the number of such pairs that an atom of its first site has, on average.", "With the same couplings, quantum spins S would have mean-field and Curie–Weiss temperatures (S + 1)/S times as large as these classical ones.", "The values leave out spin–orbit coupling.", "The remaining notes are on the crystal's structure and ground state.", "r²SCAN can choose the wrong magnetic order, or give one to a crystal that really has none."], "caution": "Some of these results are doubtful; see the notes after them.", "values": {"neel_temperature_K": null, "mean_field_temperature_K": null, "curie_weiss_temperature_K": -430, "model_keeps_the_order": false, "magnon_bandwidth_meV": null, "mean_spins_with_what_they_induce_μB": {"Tc": 2.89}, "chief_couplings": [{"pair": "Tc–Tc", "distance_Å": 5.71, "neighbours": 4, "spins": "parallel", "J_meV": -13.5}, {"pair": "Tc–Tc", "distance_Å": 5.71, "neighbours": 8, "spins": "opposed", "J_meV": -7.8}, {"pair": "Tc–Tc", "distance_Å": 8.08, "neighbours": 4, "spins": "parallel", "J_meV": 1.2}, {"pair": "Tc–Tc", "distance_Å": 8.08, "neighbours": 2, "spins": "parallel", "J_meV": 0.7}, {"pair": "Tc–Tc", "distance_Å": 9.9, "neighbours": 16, "spins": "opposed", "J_meV": -0.09}, {"pair": "Tc–Tc", "distance_Å": 9.9, "neighbours": 8, "spins": "parallel", "J_meV": -0.05}]}, "structure": {"cell": {"a": 8.082}, "sites": [["Sr", "8c", 0.25, 0.25, 0.25], ["Hf", "4a", 0, 0, 0], ["Tc", "4b", 0.5, 0.5, 0.5], ["O", "24e", 0.2536, 0, 0]], "relaxed_in": "r²SCAN", "starting_structure": "a calculated one from the Alexandria database"}, "ground_state": {"method": "r²SCAN", "program": "dft", "energy_above_hull_meV_per_atom": 20, "magnetic_order": "antiferromagnetic"}, "notes_on_the_results": {"notes": ["In this calculation it is an insulator.", "All of one atom's couplings add up to: Tc +15.3 meV. In such a sum each counts as positive where it favours this order. The model fades them out between 7 and 14 Å, and each sum is of the faded ones, though the chief couplings are given whole. Pairs that the crystal's symmetry relates have different couplings in this order, which no Heisenberg model on a rigid lattice would give. The couplings are therefore averaged, and then add up to: Tc +45.7 meV. In the model, parallel spins lie 78 meV per spin above this order, with the structure held.", "This order isn't quite stable in the model, but cooling it in UppASD finds nothing that is lower by a thousandth of its energy. That is for the averaged couplings. With those that were calculated, a small turn lowers this order's energy markedly, so a canted state or another order may lie lower.", "In a classical Monte Carlo (UppASD) it orders at 83 K, against 177 K in mean field. Couplings that oppose this order cancel 46% of those that favour it. The Monte Carlo's figure is sensitive to errors in that share.", "Magnons, by UppASD's linear spin-wave theory without anisotropy: their band is 57 meV wide, and long waves travel at 35 km/s in the fastest direction. The long waves' speed in the slowest direction couldn't be settled.", "Since the couplings that were calculated leave this order far from stable, neither its ordering temperatures nor its magnons count as values.", "The remaining notes are on the crystal's structure and ground state.", "Without a U, the gap in r²SCAN of a compound with moments on an open d shell can be several times too narrow."]}, "run_times": {"this_property": ["r²SCAN single point (20 atoms, 64 k-points, spin-polarised, light settings): 25 s on 4 vCPUs (Intel Xeon).", "r²SCAN single point with exchange couplings (20 atoms, 108 k-points, spin-polarised): 3.3 min on 16 vCPUs (Intel Xeon).", "UppASD, classical Heisenberg Monte Carlo temperature scan with the model's ground state and spin waves (2 spins and 86 couplings per cell, supercells of some thousands of spins): 19 s on 16 vCPUs (AMD EPYC).", "Together these used 59 vCPU-minutes."]}}